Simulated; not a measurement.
{"formula": "ScAlO3", "space_group": "Pnma", "property": "point defect", "of": {"defect": "interstitial Al"}, "method": {"name": "DD-RSH-CAM supercell at one k-point, with the atoms held where r²SCAN left them after a search in PBEsol, and corrected for its size", "program": "VASP 6.6.1, with our DFT code for the band gap and the permittivities, and pydefect 0.10.1 for the correction", "known_error": "This sort of defect wasn't checked systematically, but donors' levels deeper than 0.1 eV were 0.4 eV from measured ones on average, and anion vacancies' 0.2 eV."}, "notes": ["Charges from +3 to +1 were calculated, in a supercell of 80 atoms whose images lie 9.9 Å apart. There, at one mean-value k-point, away from Γ, VASP relaxed nine defect structures with PBEsol, and then, with r²SCAN, the best at each charge that the defect held. A relaxation stops, often at its first step in the second functional, once it is predicted to gain under 4 meV more in the first or 8 meV in the second, and that gain is counted. One that runs out of steps may have up to 50 meV left. The size correction (after Kumagai and Oba) uses a static permittivity of 16 to 20 by axis.", "Only its likeliest places were calculated, so a lower one may have been missed.", "The remaining notes are on the crystal's structure and ground state.", "The gap in r²SCAN is typically 20 to 30% too narrow, by our tests."], "caution": "Some of these results are doubtful; see the notes after them.", "structure": {"cell": {"a": 5.223, "b": 7.211, "c": 4.929}, "sites": [["Sc", "4c", 0.0695, 0.25, 0.4784], ["Al", "4a", 0, 0, 0], ["O", "4c", 0.4555, 0.25, 0.6208], ["O", "8d", 0.1947, 0.5617, 0.6915]], "relaxed_in": "r²SCAN", "starting_structure": "a measured one from the Crystallography Open Database"}, "values": {"stable_charges": null, "transition_levels": null}, "ground_state": {"method": "r²SCAN", "program": "our DFT code", "energy_above_hull_meV_per_atom": 15, "magnetic_order": "none"}, "notes_on_the_results": {"notes": ["VASP then ran DD-RSH-CAM on three of the defect's structures and on the perfect cell, with the atoms held. Those are the states that were stable in r²SCAN or might become so, and the hybrid hasn't tested any other charge. The valence-band top is the perfect cell's highest level, moved by r²SCAN's step from its k-point to the true top, and the gap of 8.2 eV is DD-RSH-CAM's by our DFT code. DD-RSH-CAM's share of exact exchange falls from 100% at short range to 24% at long range, which is the inverse of the crystal's electronic permittivity, and is half way between at 0.3 Å.", "Its levels in DD-RSH-CAM aren't settled, since not every run finished soundly.", "Counting from the valence-band top, the study from r²SCAN's energies, in HSE06's gap of 6.6 eV, has (+3/+2) at 4.72 eV; (+2/+1) at 5.64 eV; (+1/0) not settled. That puts (+3/+2) 1.85 eV and (+2/+1) 0.94 eV below HSE06's conduction-band bottom.", "These further numbers aren't settled. By DD-RSH-CAM's own states, at +3 and +2, (+3/+2) lies 2.50 eV below the conduction-band bottom."]}, "run_times": {"this_property": ["Our DFT code, r²SCAN DFPT permittivity and Born charges with their ground state (20 atoms, 72 k-points, further k-points of its own for the field's response): 7 s on 16 vCPUs (AMD EPYC).", "Our DFT code, RPA@r²SCAN dielectric matrix at one q-point with its ground state (20 atoms, 4 k-points, 774 empty bands, 150 eV screening cutoff): 13 s on 16 vCPUs (AMD EPYC).", "Our DFT code, DD-RSH-CAM single point (20 atoms, 36 k-points): 30 s on 16 vCPUs (AMD EPYC).", "Our DFT code, DD-RSH-CAM's screened stand-in single point with band energies (20 atoms, 36 k-points, bands at 4 k-points): 59 s on 16 vCPUs (AMD EPYC).", "Our DFT code, r²SCAN single point (20 atoms, 72 k-points): 7 s on 4 vCPUs (AMD EPYC).", "Our DFT code, HSE06 single point with band energies (20 atoms, 36 k-points, bands at 4 k-points): 47 s on 16 vCPUs (AMD EPYC).", "Our DFT code, r²SCAN single point with band energies (20 atoms, 96 k-points, bands at 4 k-points): 13 s on 4 vCPUs (AMD EPYC).", "Our DFT code, r²SCAN DFPT Γ-point phonons, permittivity and Born charges with their ground state (20 atoms, 72 k-points, further k-points of its own for the field's response): 28 s on 16 vCPUs (AMD EPYC).", "pydefect, finite-size charge corrections, 14 runs: 2 to 3 s each on 4 vCPUs, summing to 36 s.", "Its runs, timed or not, include those on the perfect crystal, and the semilocal search for the defect's structures."]}}